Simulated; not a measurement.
{"formula": "Mo2O4(PO4)", "space_group": "P2_12_12_1", "property": "electric field gradients and quadrupole couplings", "method": {"name": "r²SCAN+U (U = 2.7 eV on Mo)", "program": "dft", "known_error": "In our tests on 74 crystals, none a known magnet or with a U, 83 quadrupole couplings lay typically 10% from the measured ones, but small ones can be far off, and in four salts with nearly degenerate d orbitals Fe's Mössbauer splittings were mostly 1.6 to 3 times too large."}, "notes": ["The gradients are for atoms at rest. Vzz is the tensor's principal value of largest size. A coupling is the size of eQVzz/h, for the isotope's tabulated quadrupole moment Q (Stone, IAEA, INDC(NDS)-0833, 2021). A site's number counts its element's sites in the structure's order.", "The gradients are those of the magnetic state, whose order, uneven filling of the orbitals or slight distortion can give a site a gradient or an asymmetry that the structure's symmetry forbids. Where it makes a site's atoms differ, the largest is given. An NQR line leaves out the hyperfine field of that order, which would split it.", "The remaining notes are on the crystal's structure and ground state.", "r²SCAN+U can choose the wrong magnetic order, or give one to a crystal that really has none.", "A U can give moments to a compound with one d electron that really has none, as it does the metal SrVO₃, and VO₂, whose ions really pair."], "caution": "Some of these results are doubtful; see the notes after them.", "structure": {"cell": {"a": 5.272, "b": 6.573, "c": 17.362}, "sites": [["Mo", "4a", 0.2391, 0.0903, 0.0444], ["Mo", "4a", 0.2423, 0.7441, 0.8733], ["P", "4a", 0.2278, 0.4519, 0.1882], ["O", "4a", 0.0227, 0.8951, 0.099], ["O", "4a", 0.0308, 0.5557, 0.9146], ["O", "4a", 0.0351, 0.0476, 0.3195], ["O", "4a", 0.0463, 0.7251, 0.4937], ["O", "4a", 0.0646, 0.4009, 0.6634], ["O", "4a", 0.2281, 0.6057, 0.7723], ["O", "4a", 0.2402, 0.2585, 0.1388], ["O", "4a", 0.244, 0.9083, 0.9589]], "relaxed_in": "r²SCAN+U (U = 2.7 eV on Mo)", "starting_structure": "a calculated one from the Materials Project"}, "values": {"sites": {"Mo1": {"Vzz_1e21_V_per_m2": 3.23, "asymmetry": 0.7, "isotope": "95Mo", "quadrupole_coupling_size_MHz": 1.72, "highest_NQR_line_MHz": 0.478}, "Mo2": {"Vzz_1e21_V_per_m2": -1.71, "asymmetry": 0.99, "isotope": "95Mo", "quadrupole_coupling_size_MHz": 0.908, "highest_NQR_line_MHz": 0.24}, "P": {"Vzz_1e21_V_per_m2": 0.61, "asymmetry": 0.81}, "O1": {"Vzz_1e21_V_per_m2": 2.52, "asymmetry": 0.34, "Vzz_axis": "towards a neighbouring Mo", "isotope": "17O", "quadrupole_coupling_size_MHz": 1.56, "highest_NQR_line_MHz": 0.459}, "O2": {"Vzz_1e21_V_per_m2": 2.33, "asymmetry": 0.3, "Vzz_axis": "towards a neighbouring Mo", "isotope": "17O", "quadrupole_coupling_size_MHz": 1.44, "highest_NQR_line_MHz": 0.425}, "O3": {"Vzz_1e21_V_per_m2": 10.2, "asymmetry": 0.09, "Vzz_axis": "towards a neighbouring P", "isotope": "17O", "quadrupole_coupling_size_MHz": 6.32, "highest_NQR_line_MHz": 1.89}, "O4": {"Vzz_1e21_V_per_m2": 1.94, "asymmetry": 0.53, "Vzz_axis": "towards a neighbouring Mo", "isotope": "17O", "quadrupole_coupling_size_MHz": 1.2, "highest_NQR_line_MHz": 0.344}, "O5": {"Vzz_1e21_V_per_m2": 10.4, "asymmetry": 0.07, "Vzz_axis": "towards a neighbouring P", "isotope": "17O", "quadrupole_coupling_size_MHz": 6.45, "highest_NQR_line_MHz": 1.93}, "O6": {"Vzz_1e21_V_per_m2": 10.6, "asymmetry": 0.07, "Vzz_axis": "towards a neighbouring P", "isotope": "17O", "quadrupole_coupling_size_MHz": 6.54, "highest_NQR_line_MHz": 1.96}, "O7": {"Vzz_1e21_V_per_m2": 10.4, "asymmetry": 0.05, "Vzz_axis": "towards a neighbouring P", "isotope": "17O", "quadrupole_coupling_size_MHz": 6.43, "highest_NQR_line_MHz": 1.93}, "O8": {"Vzz_1e21_V_per_m2": 3.41, "asymmetry": 0.17, "Vzz_axis": "towards a neighbouring Mo", "isotope": "17O", "quadrupole_coupling_size_MHz": 2.11, "highest_NQR_line_MHz": 0.63}}}, "ground_state": {"method": "r²SCAN+U", "program": "dft", "energy_above_hull_meV_per_atom": 22, "magnetic_order": "ferromagnetic", "kind_of_order_is_decided_in_this_method": false}, "notes_on_the_results": {"notes": ["By Löwdin's projections, O5's p orbital along the axis of Vzz holds 1.54 electrons, and the two across it 1.77 each on average; O6's p orbital along the axis of Vzz holds 1.54 electrons, and the two across it 1.77 each on average; O7's p orbital along the axis of Vzz holds 1.53 electrons, and the two across it 1.77 each on average. These counts move charge from anions to cations, so they compare only between sites with like neighbours, and to about 0.03 electron. In our tests such counts followed large changes of a gradient, but not always those of about 10%.", "At Mo1, Mo2 and P, a coarser mesh of k-points may change the gradient by up to a quarter, or by 0.04 × 10²¹ V/m² where it is small.", "Where the asymmetry is near 1, Vzz's sign and axis say little.", "The remaining notes are on the crystal's structure and ground state.", "The crystal's relaxation began in space group P2_1 with 44 atoms in the primitive cell, and ended within 0.03 Å of the higher symmetry of space group P2_12_12_1.", "The magnetic order is undecided, since the lowest states are too close to rank with confidence.", "The electrons with a U may settle in several states, and this is the lowest that a search found in this cell.", "The ground state's Fermi level lies about 1.1 eV above a gap of about 0.4 eV, with 4 electrons between them for every 44 atoms.", "The crystal comes out as a metal with its U, which suits insulators: a U favours moments, and an order of charges or orbitals that would open a gap can be missed."]}, "run_times": {"this_property": ["r²SCAN+U single point with electric field gradients, 2 runs (44 atoms, spin-polarised): 3.4 min (100 k-points) and 4.5 min (160 k-points) on 16 vCPUs (AMD EPYC).", "r²SCAN+U single point (44 atoms, 168 k-points, spin-polarised): 6.7 min on 16 vCPUs (AMD EPYC).", "Together these used 3.9 vCPU-hours."]}}